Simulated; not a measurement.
{"formula": "EuYbInS4", "space_group": "Pnma", "property": "Bader charges", "method": {"name": "r²SCAN+rVV10, with Bader's analysis of the density", "program": "our DFT code", "known_error": "In our tests on over 100 crystals, our DFT code's and VASP's mean charges of an element differed by 0.01 e in the median, and by about 0.3 e at most, in perchlorates, where our DFT code's match a calculation with all the electrons."}, "notes": ["A Bader charge is not an oxidation state: in a salt it's usually smaller, and in an alloy it also counts how the atoms share the space.", "Our own script averages the atoms' charges, and gives any maximum of the density on a bond between two like atoms of a non-metal or metalloid to those atoms.", "Electrons between the atoms, as in an electride, count as an atom's unless the density has a maximum there.", "The values leave out spin–orbit coupling.", "The remaining notes are on the crystal's structure and ground state.", "r²SCAN can make the volume of a compound of divalent Eu 5% too small. r²SCAN binds trivalent Yb too weakly, by about 0.6 eV for each Yb atom beyond its usual error, and divalent YbCl₂ by 0.4, in our tests against measurement. It also puts Yb's filled 4f levels too high, which narrows the gap of a compound of divalent Yb or closes it.", "r²SCAN+rVV10 can give a metal moments that are too large, or that the real one lacks, and can choose the wrong order."], "caution": "The crystal's structure or ground state is in some doubt; see the notes after the results.", "structure": {"cell": {"a": 13.907, "b": 8.055, "c": 6.593}, "sites": [["Eu", "4c", 0.2314, 0.25, 0.4949], ["Yb", "4a", 0, 0, 0], ["In", "4c", 0.4124, 0.25, 0.9175], ["S", "4c", 0.0706, 0.25, 0.761], ["S", "4c", 0.4146, 0.25, 0.2839], ["S", "8d", 0.1624, 0.5115, 0.24]], "relaxed_in": "r²SCAN+rVV10", "starting_structure": "a guess, made by putting other elements into another crystal's structure, and relaxing or resizing it with learned potentials"}, "values": {"mean_charges_e": {"Eu": 1.73, "Yb": 1.8, "In": 1.33, "S": -1.21}, "mean_basin_volumes_Å3": {"Eu": 19.4, "Yb": 15.0, "In": 19.2, "S": 32.8}}, "ground_state": {"method": "r²SCAN+rVV10", "program": "our DFT code", "energy_above_hull_meV_per_atom": 4, "magnetic_order": "ferrimagnetic"}, "notes_on_the_results": {"notes": ["The remaining notes are on the crystal's structure and ground state.", "The ground state's Fermi level lies about 0.2 eV below a gap of about 1.5 eV, with 4 holes between them for every 28 atoms. r²SCAN puts europium's filled 4f states too high, which often closes a gap, and then makes its magnetic order unreliable. In that functional the crystal's electrons nearly fill whole bands, so the real one may well be a semiconductor."]}, "run_times": {"this_property": ["Our DFT code, r²SCAN+rVV10 single point with Bader charges, with its SCF unconverged (28 atoms, 120 k-points, spin-polarised): 5.3 min on 16 vCPUs (AMD EPYC).", "Our DFT code, r²SCAN+rVV10 single point with Bader charges (28 atoms, 120 k-points, spin-polarised): 32 min on 32 vCPUs (Intel Xeon).", "Together these used 18 vCPU-hours."]}}